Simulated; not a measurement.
{"material": "amorphous SiO₂/largely crystalline HfO₂ with an oxide layer of 50% Sr and 50% V", "family": "dipole layers between amorphous silica and largely crystalline hafnia", "design": {"dopant": "V", "codopant": "Sr", "share": 50}, "added_cations_1e14_per_cm2": {"Sr": 3.63, "V": 3.63}, "method": "Learned potentials made this structure. NEP89 quenched the two films, and PET-MAD relaxed them, and then, with every mass set to 25 u, melted the middle of the stack at 5000 K, held it at 3200 K for 4.5 ps, cooled it to 1400 K in 9 ps and then to 100 K, and relaxed it. r²SCAN at 500 eV (PAW, Γ point, dipole correction) then relaxed it for up to 12 steps, towards 0.12 eV/Å. Atoms tagged 0 stayed where the potentials put them, and those tagged 2 moved as one body. The undoped stacks' and crystalline oxides' values were calculated beforehand in the DFT code, with the same PAW files. A threshold shift is the vacuum step of a blank, which is the same stack with a layer of HfO₂, less this stack's.", "check_against_measurements": "This method missed its check: for six elements, differences between mean shifts were 0.32 V off, where 0.25 was allowed and predicting no change gives 0.44. That supports a large change's direction, and not its size. The other quantities are unchecked. Measured with Sr alone, in other stacks: the most negative of five caps of unknown dose (Kirsch et al., Applied Physics Letters, 2008), whose shifts were 0.25 to 0.6 V in size (Sivasubramani et al., VLSI Symposium 2007). No measured shift was compared for V.", "limits": "There is no silicon channel, gate metal or fixed charge, and the layer was put at the interface by hand. The potentials have no explicit long-range electrostatics. PET-MAD's energies favour large dipoles more than r²SCAN's do, so it probably exaggerates differences between layers. The slab's free faces can set its gap. The melt's height is fixed by an assumed volume for each oxide, which the added thickness mostly repeats.", "note": "This is one small glass. Its step scatters from glass to glass by 0.6 to 1.2 V, depending on the layer, so only the mean of many is a prediction. A state's shares are as the DFT code divides it among the atoms, and another division would give other shares.", "zero_of_the_shifts": "The blank only adds HfO₂ to HfO₂, which should shift nothing, yet its vacuum step lies 0.26 ± 0.05 V from that of the stack with no layer, for an unknown cause. So the zero of these shifts is unsure by about that much, and those from the blank were mostly more negative than the measured ones.", "threshold_shift_of_all_cells_V": {"mean": -0.648, "standard_error": 0.08, "cells": 126, "mean_from_the_stack_with_no_layer": -0.387}, "r2SCAN": {"vacuum_step_hafnia_less_silica_eV": -1.449, "slab_gap_eV": 1.714, "highest_filled_state_shares": {"O": 0.93, "Si": 0.06, "Hf": 0.0, "V": 0.0, "Sr": 0.02}, "lowest_empty_state_shares": {"O": 0.28, "Si": 0.0, "Hf": 0.02, "V": 0.69, "Sr": 0.0}, "threshold_shift_V": -0.191, "largest_force_left_eV_per_angstrom": 0.11, "dopants": {"Sr": {"effective_coordination_number": 5.26, "oxygen_bond_angstrom": 2.548, "share_of_its_oxygens_on_Si": 0.48, "share_of_its_oxygens_on_Hf": 0.43}, "V": {"effective_coordination_number": 3.72, "oxygen_bond_angstrom": 1.703, "share_of_its_oxygens_on_Si": 0.14, "share_of_its_oxygens_on_Hf": 0.57}}, "Si_O_Si_bridges": 45, "oxygens_on_one_Si": 7, "O_O_bonds": 0}, "HSE06_on_that_structure": {"vacuum_step_hafnia_less_silica_eV": -1.577, "slab_gap_eV": 2.927}, "structure_from_the_learned_potentials": {"cell_angstrom": [10.5, 10.5, 30.0], "elements": "O O Si O Si O Si O O O O Si O Si O O Si O O O O O O Si O O O O Si O O O Si Si Si O O Si O O Si O Si O O Si Si O O Si O Si Si O Si Si O O O O O O O O O O O Si O O Si Si O O Hf Hf O O O Hf Hf O O O O Hf Hf O Hf O Hf Hf O O O O O O O Hf Hf O O O O O O O O O Hf Hf O O O Hf Hf O O Hf O Hf O O O O Hf O Hf Hf O Hf Hf O O O O O Hf O Hf O O O O V O O Sr Sr O O O O V Sr Sr O V O O V O O O O", "tags": "0000110011101101010100000011000010000101101100111010111101000110010010101112212211121221222121112122111121111221121212222122211122211222121212211111111111111111111111", "positions_angstrom": [[2.664, 7.051, 7.709], [5.564, 3.476, 8.181], [6.219, 0.589, 7.21], [2.446, 10.055, 9.12], [5.854, 2.731, 11.552], [5.918, 8.516, 12.467], [6.163, 3.412, 6.68], [1.375, 8.033, 5.676], [2.178, 10.362, 14.044], [7.541, 7.093, 10.644], [9.78, 9.332, 10.297], [8.824, 4.387, 7.498], [1.401, 7.863, 13.299], [8.672, 2.745, 12.76], [7.292, 1.156, 8.323], [1.57, 4.815, 12.308], [5.41, 6.345, 6.187], [3.896, 7.572, 9.813], [6.736, 7.254, 5.877], [2.846, 9.375, 11.657], [0.376, 8.959, 7.928], [8.032, 5.595, 8.178], [9.531, 3.603, 8.738], [0.558, 3.048, 8.76], [3.46, 4.846, 8.759], [6.916, 9.828, 6.476], [8.958, 3.227, 17.104], [6.119, 1.398, 10.709], [0.179, 8.973, 6.329], [4.008, 6.889, 5.492], [3.392, 2.081, 8.781], [5.607, 4.732, 5.863], [1.041, 3.388, 11.82], [7.649, 8.38, 6.668], [3.836, 6.4, 8.636], [9.908, 4.815, 6.358], [5.872, 1.86, 6.214], [9.368, 10.402, 11.61], [5.21, 6.528, 7.785], [1.419, 7.878, 10.137], [1.906, 1.464, 14.168], [7.77, 8.082, 8.278], [7.02, 8.56, 11.362], [9.822, 6.897, 9.382], [9.162, 8.438, 6.03], [3.307, 0.58, 8.158], [8.196, 6.855, 9.176], [0.352, 10.222, 12.308], [1.744, 2.241, 12.757], [0.934, 4.253, 6.252], [5.19, 2.318, 13.012], [4.21, 3.451, 9.044], [7.284, 0.629, 9.873], [8.747, 0.962, 10.459], [2.792, 8.762, 10.164], [1.658, 9.373, 12.816], [0.987, 2.714, 5.63], [4.773, 3.55, 10.626], [1.383, 4.032, 7.781], [1.86, 5.415, 5.619], [4.829, 0.07, 7.906], [1.238, 3.06, 10.226], [8.77, 1.121, 12.857], [2.594, 0.757, 6.703], [7.766, 3.491, 6.698], [8.83, 3.332, 14.252], [0.278, 0.039, 5.823], [2.464, 6.873, 6.089], [6.818, 9.59, 10.088], [0.528, 1.597, 8.012], [0.079, 8.37, 9.371], [1.073, 1.298, 6.482], [4.427, 4.428, 14.671], [0.947, 5.245, 19.362], [9.507, 5.421, 20.014], [2.299, 8.75, 24.087], [0.829, 8.753, 22.693], [5.99, 2.42, 15.769], [8.799, 8.761, 22.486], [2.301, 1.748, 24.086], [7.686, 8.146, 20.636], [0.491, 9.591, 18.005], [3.734, 5.038, 18.989], [1.153, 0.001, 24.507], [0.761, 2.136, 18.543], [2.3, 5.246, 24.084], [10.217, 3.499, 22.971], [9.732, 3.557, 20.741], [7.554, 5.252, 24.071], [3.598, 6.999, 24.457], [4.963, 7.001, 22.981], [0.718, 8.984, 19.906], [3.597, 10.499, 24.462], [4.734, 0.134, 20.915], [8.814, 7.196, 13.54], [4.036, 9.04, 18.197], [8.8, 1.751, 22.489], [8.569, 0.99, 18.745], [0.832, 5.249, 22.688], [4.961, 0.0, 22.984], [3.995, 8.829, 20.256], [8.841, 6.006, 18.122], [2.38, 10.216, 19.959], [10.387, 5.558, 15.006], [3.546, 8.754, 22.501], [6.705, 3.504, 18.726], [2.206, 7.589, 20.209], [6.018, 6.011, 17.856], [6.098, 8.747, 19.73], [6.075, 8.752, 22.688], [4.964, 3.5, 22.98], [2.053, 3.687, 18.362], [1.534, 4.153, 16.504], [6.077, 1.749, 22.694], [10.067, 7.121, 20.869], [10.218, 7.001, 22.97], [2.706, 5.608, 20.573], [8.85, 7.004, 24.439], [6.407, 10.498, 24.506], [7.552, 8.752, 24.072], [8.803, 5.252, 22.486], [5.75, 4.908, 19.663], [1.153, 3.501, 24.508], [8.848, 0.003, 24.449], [3.549, 1.747, 22.5], [3.462, 2.207, 18.418], [10.219, 3.495, 15.694], [5.952, 0.556, 18.089], [7.555, 1.749, 24.077], [10.215, 0.003, 22.974], [3.597, 3.496, 24.456], [7.344, 2.081, 17.387], [9.934, 1.746, 19.9], [6.077, 5.252, 22.686], [6.408, 3.504, 24.502], [1.156, 6.998, 24.502], [7.26, 8.4, 17.403], [8.848, 3.502, 24.442], [9.031, 9.662, 17.455], [3.549, 5.246, 22.5], [3.67, 1.872, 20.372], [0.831, 1.752, 22.692], [6.409, 7.002, 24.5], [10.351, 0.05, 20.876], [3.27, 1.931, 15.002], [5.634, 9.482, 17.625], [8.285, 9.291, 12.187], [4.603, 6.787, 20.845], [6.907, 10.137, 14.073], [2.442, 0.322, 17.238], [9.522, 8.217, 16.003], [2.329, 3.422, 20.56], [7.639, 6.168, 15.69], [7.305, 3.334, 12.008], [9.195, 6.814, 15.052], [2.305, 5.79, 14.386], [10.374, 6.481, 11.846], [4.986, 3.412, 20.851], [4.766, 2.836, 14.654], [5.34, 9.602, 16.017], [7.427, 6.171, 20.286], [7.452, 6.624, 17.347], [9.91, 3.425, 11.93], [0.707, 1.783, 15.2], [8.127, 0.44, 16.266], [8.974, 8.815, 19.36]]}, "structure_after_r2SCAN": {"cell_angstrom": [10.5, 10.5, 30.0], "elements": "O O Si O Si O Si O O O O Si O Si O O Si O O O O O O Si O O O O Si O O O Si Si Si O O Si O O Si O Si O O Si Si O O Si O Si Si O Si Si O O O O O O O O O O O Si O O Si Si O O Hf Hf O O O Hf Hf O O O O Hf Hf O Hf O Hf Hf O O O O O O O Hf Hf O O O O O O O O O Hf Hf O O O Hf Hf O O Hf O Hf O O O O Hf O Hf Hf O Hf Hf O O O O O Hf O Hf O O O O V O O Sr Sr O O O O V Sr Sr O V O O V O O O O", "tags": "0000110011101101010100000011000010000101101100111010111101000110010010101112212211121221222121112122111121111221121212222122211122211222121212211111111111111111111111", "positions_angstrom": [[2.664, 7.051, 7.709], [5.564, 3.476, 8.181], [6.219, 0.589, 7.21], [2.446, 10.055, 9.12], [5.772, 2.672, 11.509], [5.78, 8.454, 12.361], [6.163, 3.412, 6.68], [1.375, 8.033, 5.676], [2.066, 10.333, 14.052], [7.487, 7.059, 10.612], [9.726, 9.246, 10.344], [8.824, 4.387, 7.498], [1.297, 7.835, 13.297], [8.561, 2.702, 12.676], [7.292, 1.156, 8.323], [1.454, 4.765, 12.368], [5.41, 6.345, 6.187], [3.876, 7.567, 9.824], [6.736, 7.254, 5.877], [2.765, 9.38, 11.665], [0.376, 8.959, 7.928], [8.032, 5.595, 8.178], [9.531, 3.603, 8.738], [0.558, 3.048, 8.76], [3.46, 4.846, 8.759], [6.916, 9.828, 6.476], [8.636, 3.134, 17.008], [6.046, 1.334, 10.676], [0.179, 8.973, 6.329], [4.008, 6.889, 5.492], [3.392, 2.081, 8.781], [5.607, 4.732, 5.863], [0.946, 3.359, 11.813], [7.649, 8.38, 6.668], [3.836, 6.4, 8.636], [9.908, 4.815, 6.358], [5.872, 1.86, 6.214], [9.27, 10.35, 11.635], [5.21, 6.528, 7.785], [1.402, 7.876, 10.12], [1.722, 1.428, 14.114], [7.77, 8.082, 8.278], [6.941, 8.509, 11.318], [9.812, 6.88, 9.362], [9.162, 8.438, 6.03], [3.307, 0.58, 8.158], [8.186, 6.847, 9.167], [0.246, 10.176, 12.347], [1.617, 2.152, 12.681], [0.934, 4.253, 6.252], [5.091, 2.237, 12.953], [4.21, 3.451, 9.044], [7.24, 0.587, 9.854], [8.704, 0.894, 10.442], [2.77, 8.762, 10.167], [1.571, 9.339, 12.818], [0.987, 2.714, 5.63], [4.726, 3.54, 10.62], [1.383, 4.032, 7.781], [1.86, 5.415, 5.619], [4.829, 0.07, 7.906], [1.22, 3.074, 10.228], [8.662, 1.086, 12.817], [2.594, 0.757, 6.703], [7.766, 3.491, 6.698], [8.611, 3.31, 14.162], [0.278, 0.039, 5.823], [2.464, 6.873, 6.089], [6.771, 9.548, 10.045], [0.528, 1.597, 8.012], [0.053, 8.36, 9.364], [1.073, 1.298, 6.482], [4.23, 4.42, 14.542], [0.484, 5.134, 19.182], [9.041, 5.303, 19.809], [1.776, 8.647, 23.912], [0.306, 8.65, 22.518], [5.735, 2.426, 15.681], [8.277, 8.658, 22.311], [1.778, 1.645, 23.911], [7.179, 8.04, 20.456], [0.019, 9.427, 17.835], [3.274, 4.936, 18.824], [0.631, -0.102, 24.333], [0.345, 2.015, 18.354], [1.778, 5.143, 23.909], [9.694, 3.396, 22.796], [9.264, 3.452, 20.569], [7.031, 5.149, 23.896], [3.076, 6.896, 24.282], [4.44, 6.898, 22.806], [0.211, 8.853, 19.742], [3.074, 10.396, 24.287], [4.244, 0.014, 20.737], [8.567, 6.961, 13.333], [3.555, 8.962, 17.991], [8.277, 1.648, 22.314], [8.163, 0.879, 18.625], [0.309, 5.146, 22.513], [4.438, -0.103, 22.809], [3.497, 8.725, 20.053], [8.385, 5.922, 17.927], [1.879, 10.084, 19.775], [10.08, 5.501, 15.013], [3.023, 8.651, 22.326], [6.325, 3.422, 18.604], [1.714, 7.474, 20.014], [5.549, 5.876, 17.644], [5.596, 8.617, 19.525], [5.553, 8.649, 22.513], [4.442, 3.397, 22.806], [1.654, 3.574, 18.224], [1.262, 4.083, 16.358], [5.555, 1.646, 22.519], [9.563, 7.002, 20.685], [9.696, 6.898, 22.795], [2.226, 5.518, 20.401], [8.328, 6.901, 24.264], [5.885, 10.396, 24.331], [7.03, 8.649, 23.898], [8.281, 5.15, 22.311], [5.302, 4.811, 19.482], [0.63, 3.398, 24.333], [8.326, -0.1, 24.274], [3.027, 1.644, 22.325], [3.045, 2.085, 18.269], [9.938, 3.423, 15.623], [5.555, 0.429, 17.877], [7.032, 1.646, 23.902], [9.692, -0.1, 22.799], [3.075, 3.393, 24.282], [7.016, 1.998, 17.294], [9.541, 1.646, 19.746], [5.555, 5.149, 22.512], [5.886, 3.401, 24.327], [0.633, 6.895, 24.327], [6.804, 8.268, 17.214], [8.325, 3.399, 24.267], [8.574, 9.522, 17.279], [3.027, 5.144, 22.326], [3.226, 1.768, 20.215], [0.309, 1.649, 22.517], [5.887, 6.9, 24.326], [9.875, -0.066, 20.711], [3.063, 1.964, 14.93], [5.181, 9.365, 17.432], [8.156, 9.259, 12.191], [4.1, 6.684, 20.668], [6.565, 10.166, 13.93], [1.936, 0.225, 17.115], [9.042, 8.118, 15.798], [1.862, 3.305, 20.387], [7.209, 6.042, 15.474], [7.215, 3.29, 11.913], [8.81, 6.663, 14.893], [2.132, 5.77, 14.482], [10.36, 6.488, 11.813], [4.519, 3.317, 20.678], [4.553, 2.832, 14.543], [4.94, 9.437, 15.812], [6.943, 6.072, 20.09], [6.989, 6.495, 17.126], [9.819, 3.373, 11.883], [0.48, 1.723, 15.099], [7.757, 0.372, 16.116], [8.472, 8.717, 19.201]]}, "run_times": ["melt and quench of 2 cells with the learned potential PET-MAD, 64 runs (166 atoms): 2,007 to 5,670 s each on 4 vCPUs (AMD EPYC, Intel Xeon).", "r²SCAN relaxation, 128 runs (166 atoms): 115 to 1,144 s each on 16 vCPUs (AMD EPYC, Intel Xeon).", "HSE06 single point, 4 runs (166 atoms): 723 to 1,045 s each on 16 vCPUs (AMD EPYC, Intel Xeon)."]}